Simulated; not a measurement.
{"step": "CO* → C* + O*", "covered_by": "CO*, 8 in the cell, or 7.8 a nm²", "face": "Ir(111)", "about": "Part of a network of reactions for the thermal atomic layer deposition of Ir on itself. The slab was cut from the crystal at rev-vdW-DF2's lattice (a = 3.859 Å), and is 11.1 Å thick, with its lowest 67% of atoms held. In rev-vdW-DF2's tests of this slab with Cl, CO and an adatom, a finer k-mesh than the energies' moved an energy of adsorption by up to 0.02 eV (1.0%), a wider cell (where the site was the same) by 0.05 eV (2.3%), and more held layers by 0.06 eV (2.9%), where the percentages are of those energies' mean size.", "method": "Plane-wave PAW DFT in our DFT code. rev-vdW-DF2 made the structures and vibrations, from starts that learned potentials proposed, and r²SCAN+rVV10, optB88-vdW and RPBE are single points on those structures. optB88-vdW is close kin to rev-vdW-DF2, so their agreement shows little. RPBE has no dispersion, so it binds large fragments too weakly, to the slab and to each other. A star marks what is adsorbed. Energies are electronic, with no zero-point energy unless they say so. PET-MAD ran with D3 dispersion. The slab is Ir96, with its lowest 64 atoms held, in a cell of 1.03 nm² by 27.5 Å, with a dipole correction. Its k-mesh is 2×2 shifted for structures and 3×3 shifted for energies, which are extrapolated from a Gaussian smearing of 0.2 eV. Each energy had a search for lower electronic states. rev-vdW-DF2's also tested for a magnet, and the other methods have spin only where it found one. In a bond or a structure the slab's atoms are marked (s) and the layer's (l), and z is from the slab's highest atom under the layer alone. Atoms count as bonded within 1.22 times the sum of their covalent radii plus 0.1 Å, and hollows of different stacking aren't told apart. Wavenumbers are with the slab held still, so by the reduced mass the stretch of a bond to one of its atoms is too low, by up to about half where that atom is much the lighter. The layer is held still too, so the stretch of a heavy atom's bond to one of its light atoms can be several times too low. The layer's copies are spectators, and whatever the equation names is added to them. Every structure has that same count, which stay whole on the slab but are arranged anew, and its energy is taken against the layer alone, as its own search arranged it, which needn't be the lowest way. What is added can squeeze the spectators into the rest of a small cell, which can cost more than on a wide face at this coverage. Only a metal atom that is added, bare or in a complex, may bond to spectators, and not if one of its ligands is their like. Any other bond to one counts as another species, and so as another step. Whether such a layer would form, or last at a process's temperature, isn't tested here. Each reactant and product is at its lowest found, in a cell of its own with the whole layer.", "the_layer_alone_in_rev-vdW-DF2": {"copies_by_their_bonds": {"C to 1 Ir": 8}}, "search": "The learned potential PET-MAD began 18 scans and 40 guesses with the bonds half made, tried tops in 112 further arrangements of the spectators, and refined the lowest. DFT tried 3 of its lowest paths, and a lower one may exist. Moves between sites, of the spectators too, are taken to be faster than the step.", "known_errors": ["Against 15 barriers of small molecules on Ru, Rh, Ir and NiAl, derived from measurements (three are those of functionals that match molecular beams, one of them RPBE), the mean absolute error was 0.41 eV (46% of the mean size) in rev-vdW-DF2, 0.50 (55%) in r²SCAN+rVV10, 0.35 (39%) in optB88-vdW and 0.16 (18%) in RPBE. On average rev-vdW-DF2 put the 7 from the gas 0.56 eV (77%) too low, the 5 splittings on the surface 0.29 eV (31%) too low and the 3 recombinations 0.28 eV (22%) too high. In rev-vdW-DF2, 29 differences between them of over 0.2 eV (0.87 on average) were 58% off, and 86% had the right sign. So rev-vdW-DF2 missed our pass mark (0.2 eV and 25%, with differences under 50% off and 85% right in sign). RPBE met it. Trends between faces are barely tested. No measured case had a halogen, a precursor or a large ligand, or was on Mo or a silicide.", "That check is of clean faces. Among spectators only two values were checked, water's binding among O on Ru and CO's barrier to burning among O on Rh (with 0.44 of a layer, against the measured 0.5), and the mean absolute error was 0.18 eV (20% of the mean size) in rev-vdW-DF2, 0.33 (37%) in r²SCAN+rVV10, 0.18 (21%) in optB88-vdW and 0.27 (30%) in RPBE. These are too few for a pass.", "A lower arrangement may exist. A fragment that is no step's reactant has seldom had such a start.", "Of 161 random states and tops on covered faces, a search twice as long from another seed found one lower by over 0.1 eV for 29 (18%), by 1.12 eV at most, and only a higher one for 25. It found one for 1 of the 2 that had none.", "In 14 random cases with no spin in the narrower cells, VASP's r²SCAN+rVV10 gave the saddles' heights over their two ends within 0.008 eV of this program's on average (1.0% of their mean size), and 0.04 eV at worst."], "outcome": "The top is a saddle that was converged on DFT's forces, with a negative curvature along its mode. DFT relaxations from its two sides gave the structures before and after it. Those could stop at 0.05 eV/Å, so either may be a shelf and no true minimum.", "top_above_the_reactants_eV": {"covered": {"rev-vdW-DF2": 3.3, "r²SCAN+rVV10": 3.45, "optB88-vdW": 3.42, "RPBE": 3.65, "range": "0.35 eV, 10% of their mean size (0.15 eV without RPBE)"}, "clean": {"rev-vdW-DF2": 3.12, "r²SCAN+rVV10": 3.24, "optB88-vdW": 3.23, "RPBE": 3.49}}, "top_above_the_free_molecule_eV": {"covered": {"rev-vdW-DF2": 1.66, "r²SCAN+rVV10": 1.56, "optB88-vdW": 1.81, "RPBE": 2.69, "range": "1.13 eV, 59% of their mean size (0.25 eV without RPBE)", "signs": "agree"}, "clean": {"rev-vdW-DF2": 0.94, "r²SCAN+rVV10": 0.82, "optB88-vdW": 1.1, "RPBE": 1.69}}, "top_above_the_products_eV": {"covered": {"rev-vdW-DF2": 1.89, "r²SCAN+rVV10": 2.09, "optB88-vdW": 1.89, "RPBE": 1.84, "range": "0.25 eV, 13% of their mean size (0.20 eV without RPBE)"}, "clean": {"rev-vdW-DF2": 1.87, "r²SCAN+rVV10": 2.06, "optB88-vdW": 1.87, "RPBE": 1.83}}, "reaction_energy_eV": {"covered": {"rev-vdW-DF2": 1.41, "r²SCAN+rVV10": 1.36, "optB88-vdW": 1.53, "RPBE": 1.81, "range": "0.45 eV, 29% of their mean size (0.17 eV without RPBE)", "signs": "agree"}, "clean": {"rev-vdW-DF2": 1.25, "r²SCAN+rVV10": 1.18, "optB88-vdW": 1.36, "RPBE": 1.66}}, "rise_of_the_top_from_the_clean_face_eV": {"rev-vdW-DF2": 0.72, "r²SCAN+rVV10": 0.74, "optB88-vdW": 0.72, "RPBE": 1.0, "range": "0.28 eV, 35% of their mean size (0.02 eV without RPBE)", "signs": "agree"}, "rates": {"about": "By transition-state theory, at kT/h over the highest in free energy of the top and the two sides, with no tunnelling, diffusion or count of equivalent paths. Where two fragments meet, a constant is per site, and is to be multiplied by both coverages. The adsorbate's atoms vibrate harmonically on a rigid slab, with imaginary modes and those under 50 cm⁻¹ raised to that, which understates the entropy of what is loosely bound. They leave out the layer's own vibrations and the entropy of its arrangements.", "°C": [200, 300, 400], "forward": {"rev-vdW-DF2_zero_point_change_to_the_top_eV": -0.09, "rev-vdW-DF2_prefactor_over_the_top_at_300_°C_per_s": "1.4e+12", "log10_rate_constant_per_s": {"rev-vdW-DF2": [-22.2, -16.2, -11.9], "r²SCAN+rVV10": [-23.7, -17.4, -13.0], "optB88-vdW": [-23.4, -17.2, -12.8], "RPBE": [-25.8, -19.2, -14.5], "range": [3.6, 3.0, 2.6], "range_without_RPBE": [1.5, 1.2, 1.1]}}, "backward": {"rev-vdW-DF2_zero_point_change_to_the_top_eV": -0.04, "rev-vdW-DF2_prefactor_over_the_top_at_300_°C_per_s": "1.3e+13", "log10_rate_constant_per_s": {"rev-vdW-DF2": [-6.7, -3.2, -0.7], "r²SCAN+rVV10": [-8.7, -4.9, -2.1], "optB88-vdW": [-6.6, -3.1, -0.7], "RPBE": [-6.1, -2.7, -0.3], "range": [2.6, 2.2, 1.8], "range_without_RPBE": [2.1, 1.8, 1.4]}}, "from_the_gas": {"about": "Of an ideal gas that is trapped at every collision, and then either leaves or takes this step, on 15 sites a nm². It assumes a free way to where the path begins, which may be a ready hole in the layer, so the real chance may be orders of magnitude lower.", "collisions_per_site_and_s_at_10_Pa": [15000.0, 14000.0, 13000.0], "log10_chance_per_collision_if_the_way_in_is_free": {"rev-vdW-DF2": [-21.6, -18.4, -16.2], "r²SCAN+rVV10": [-20.5, -17.5, -15.4], "optB88-vdW": [-23.2, -19.8, -17.4], "RPBE": [-32.6, -27.5, -23.9], "range": [12.1, 10.0, 8.5], "range_without_RPBE": [2.7, 2.3, 2.0]}}}, "in_rev-vdW-DF2": {"apart": {"CO*": "C to 1 Ir", "C*": "C to 3 Ir", "O*": "O to 3 Ir"}, "along_the_path": {"before": {"eV_against_the_top_on_the_structures_mesh": -3.01, "parting_C1–O2_Å": 1.18, "bonded": "C to 2 Ir"}, "top": {"eV_against_the_top_on_the_structures_mesh": 0.0, "parting_C1–O2_Å": 1.85, "bonded": "C to 3 Ir; O to 2 Ir"}, "after": {"eV_against_the_top_on_the_structures_mesh": -1.21, "parting_C1–O2_Å": 2.92, "bonded": "C to 3 Ir; O to 3 Ir"}}, "at_the_top": {"bonds_to_the_slab_Å": {"C1–Ir(s)": [1.92, 1.99, 2.08], "O2–Ir(s)": [2.09, 2.13]}, "bader_charge_e": -0.92, "bader_charges_e": {"C1": -0.26, "O2": -0.66}, "work_function_eV": {"the_layer_alone": 6.23, "with_it": 6.3}, "wavenumbers_cm-1": "471i 255 280 468 530 615", "to_the_nearest_spectators_Å": ["C1–C(l) 3.08", "C1–C(l) 3.17", "O2–C(l) 3.47"], "structure_Å": "C1 0.00 0.00 0.89; O2 1.76 0.18 1.43; Ir(s) -1.50 -0.95 -0.19; Ir(s) 1.30 -1.00 -0.23; Ir(s) -0.19 1.51 -0.28; Ir(s) 2.53 1.35 -0.17; C(l) -2.62 1.33 1.80; C(l) -0.27 -3.03 1.80; C(l) 5.07 1.15 1.81"}}, "run_times": ["a search for a fragment's layers with the learned potential PET-MAD (136 atoms): 3,047 s on 16 vCPUs (AMD EPYC).", "anneals by molecular dynamics, and relaxations with a learned potential, and not DFT (112 atoms): 83 s on one shared H100.", "relaxations with a learned potential, and not DFT (112 atoms): 2 s on one shared H100.", "rev-vdW-DF2 relaxation of a slab in our DFT code, 5 runs (112 atoms): 78 to 87 s each on 16 vCPUs (AMD EPYC).", "rev-vdW-DF2 single point on a slab in our DFT code, with a search for lower electronic states, 3 runs (112 to 114 atoms): 47 to 1,489 s each on 16 vCPUs (AMD EPYC, Intel Xeon).", "a search for a fragment's poses with the learned potential PET-MAD (98 atoms): 158 s on 16 vCPUs (AMD EPYC).", "a search for a step's saddles with the learned potential PET-MAD, 2 runs (98 to 114 atoms): 732 to 1,884 s each on 16 vCPUs (AMD EPYC, Intel Xeon).", "a search for a fragment's poses among spectators with the learned potential PET-MAD (114 atoms): 597 s on 16 vCPUs (Intel Xeon).", "rev-vdW-DF2 search for a saddle and its ends in our DFT code, with the learned potential PET-MAD choosing the steps (114 atoms): 4,945 s on 16 vCPUs (Intel Xeon).", "r²SCAN+rVV10 single point on a slab in our DFT code, with a search for lower electronic states, 2 runs (112 to 114 atoms): 358 to 721 s each on 16 vCPUs (AMD EPYC, Intel Xeon).", "optB88-vdW single point on a slab in our DFT code, with a search for lower electronic states, 2 runs (112 to 114 atoms): 72 to 86 s each on 16 vCPUs (AMD EPYC).", "RPBE single point on a slab in our DFT code, with a search for lower electronic states, 2 runs (112 to 114 atoms): 49 to 148 s each on 16 vCPUs (AMD EPYC, Intel Xeon).", "rev-vdW-DF2 force constants of an adsorbate by finite differences in our DFT code (114 atoms): 312 s on 16 vCPUs (AMD EPYC)."]}